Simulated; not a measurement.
{"formula": "Cs3SnPSe7", "space_group": "P-1", "property": "band gap", "method": {"name": "HSE06, without phonons or spin–orbit coupling, but for the values that name the coupling", "program": "dft", "known_error": "In our tests on 150 semiconductors to which it gave 1 to 4 eV, HSE06 missed the measured gap by 0.3 eV on average, and was up to about 1 eV too narrow in ionic ones."}, "notes": ["HSE06's band edges were sought on its k-mesh, at points where the ground state's bands lie at or near their edges, and where its own levels pointed to a narrower gap. So a place that symmetry doesn't fix is usually taken from those bands, and is only rough.", "The change that spin–orbit coupling makes to the gap is from HSE06 made self-consistent with it.", "Coordinates of k are in the reciprocal axes of the conventional cell."], "structure": {"cell": {"a": 7.445, "b": 9.86, "c": 12.356, "alpha": 80.39, "beta": 88.39, "gamma": 69.61}, "sites": [["Cs", "2i", 0.0616, 0.466, 0.303], ["Cs", "2i", 0.3294, 0.8787, 0.0971], ["Cs", "2i", 0.374, 0.8133, 0.4786], ["Sn", "2i", 0.4042, 0.5761, 0.8646], ["P", "2i", 0.2214, 0.0631, 0.7214], ["Se", "2i", 0.0272, 0.9299, 0.703], ["Se", "2i", 0.0682, 0.7737, 0.8727], ["Se", "2i", 0.1308, 0.1982, 0.5589], ["Se", "2i", 0.1439, 0.1762, 0.8601], ["Se", "2i", 0.316, 0.4064, 0.029], ["Se", "2i", 0.4685, 0.4791, 0.692], ["Se", "2i", 0.4868, 0.0933, 0.2636]], "relaxed_in": "r²SCAN+rVV10", "starting_structure": "a calculated one from the Materials Project"}, "values": {"band_gap_eV": 2.43, "gap_type": "indirect", "valence_top_at": "zone-boundary point k = (0.5, 0.5, 0.5)", "conduction_bottom_at": "Γ", "least_direct_gap_eV": 2.48, "least_direct_gap_at": "near k = (0.02, 0.08, −0.09)", "band_gap_with_spin_orbit_eV": 2.42, "least_direct_gap_with_spin_orbit_eV": 2.46}, "measured": ["Measured: band gap 2.09 eV (triclinic)."], "ground_state": {"method": "r²SCAN+rVV10", "program": "dft", "energy_above_hull_meV_per_atom": 0, "band_gap_eV": 1.86, "band_gap_with_spin_orbit_eV": 1.85, "magnetic_order": "none"}, "run_times": {"this_property": ["HSE06 single point with band energies, 2 runs (24 atoms): 27 s (6 k-points, bands at 2 k-points) and 36 s (12 k-points, bands at 7 k-points) on 32 vCPUs (AMD EPYC).", "HSE06+SOC single point with band energies (24 atoms, 6 k-points, bands at 2 k-points): 2.9 min on 32 vCPUs (AMD EPYC).", "Together these used 2.1 vCPU-hours."]}}